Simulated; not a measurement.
{"formula": "La4CSeS2", "space_group": "P2/m", "property": "plasma frequency and Fermi velocity", "method": {"name": "r²SCAN+rVV10", "program": "The DFT code and BoltzTraP2 26.3.1", "known_error": "In our tests on 28 metals, its plasma frequencies missed the measured ones by 13% in the median and were mostly too high, most of all in the magnets Fe and FeSn, at 1.7 and 2.6 times the measured."}, "notes": ["BoltzTraP2 interpolated the bands from 732 irreducible k-points. The sums over the Fermi surface are at 300 K, without spin–orbit coupling. The plasma frequency is Drude's, unscreened. All electrons are taken to have one mean free path λ, which isn't calculated. Correlations that make electrons heavier are left out."], "values": {"plasma_frequency_eV": 3.04, "rms_fermi_velocity_1e5_m_per_s": 5.15, "resistivity_times_mean_free_path_1e-16_ohm_m2": 29.6, "lowest_plasma_frequency_eV": 2.77, "highest_plasma_frequency_eV": 3.37, "resistivity_times_mean_free_path_along_best_axis_1e-16_ohm_m2": 24.5, "resistivity_times_mean_free_path_along_worst_axis_1e-16_ohm_m2": 33.5}, "structure": {"cell": {"a": 7.139, "b": 4.096, "c": 7.267, "beta": 108.96}, "sites": [["La", "2m", 0.2412, 0, 0.7738], ["La", "2n", 0.2266, 0.5, 0.2206], ["C", "1a", 0, 0, 0], ["Se", "1f", 0, 0.5, 0.5], ["S", "1e", 0.5, 0.5, 0], ["S", "1g", 0.5, 0, 0.5]], "relaxed_in": "r²SCAN+rVV10", "starting_structure": "a calculated one from the Alexandria database"}, "ground_state": {"method": "r²SCAN+rVV10", "program": "dft", "energy_above_hull_meV_per_atom": 38, "magnetic_order": "none"}, "notes_on_the_results": {"notes": ["The plasma frequency is 3.37 eV along a, 2.95 along b and 2.77 normal to the ab plane, with a root mean square of 3.04. On their own k-mesh, these sums have 0.33 states per eV and atom at the Fermi level.", "The resistivity times λ is 24.5 × 10⁻¹⁶ Ω m² at 3° from a, 32.6 along b and 33.5 at 3° from the normal to the ab plane, with a harmonic mean of 29.6."]}, "run_times": {"this_property": ["r²SCAN+rVV10 single point with band energies, 5 runs (8 atoms, 240 k-points): from 9 s (bands at 113 k-points) to 22 s (bands at 732 k-points) on 16 vCPUs (AMD EPYC), summing to 70 s.", "BoltzTraP2, band interpolation and Boltzmann transport, 3 runs (8 atoms, 3 bands): from 3 s (113 irreducible k-points) to 4 s (732 irreducible k-points) on 4 vCPUs (AMD EPYC), summing to 10 s.", "Together these used 19 vCPU-minutes."]}}